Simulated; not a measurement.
{"formula": "CaF2", "space_group": "P6_3/mmc", "property": "dielectric response", "method": {"name": "r²SCAN perturbation theory, at 0 K", "program": "dft", "known_error": "In our tests against measurements, in r²SCAN, electronic permittivities of main-group and closed-shell compounds were typically 4% too high (65 crystals)."}, "notes": ["The indices and the reflectance, at normal incidence, hold well below the gap and above the vibrations, and the polarisability is by Clausius and Mossotti's relation. A single permittivity is a mean over directions, and the single index and the reflectance follow from the mean electronic permittivity. The principal indices are listed lowest first, and the birefringence is their spread.", "Tensors have x along a and y in the plane of a and b, and a Born tensor is that of the atom at its site's listed position, with a row for each direction of the field. An element's sites are numbered in the structure's order.", "The listed frequencies are harmonic, at Γ and transverse, with each degenerate set given once, and a negative one is imaginary. Stability away from Γ wasn't calculated.", "The remaining notes are on the crystal's structure and ground state.", "The gap of a halide in r²SCAN is typically 25 to 35% too narrow, by our tests."], "structure": {"cell": {"a": 3.861, "c": 5.579}, "sites": [["Ca", "2c", "1/3", "2/3", 0.25], ["F", "2a", 0, 0, 0], ["F", "2d", "1/3", "2/3", 0.75]], "relaxed_in": "r²SCAN", "starting_structure": "a calculated one from the Materials Cloud three-dimensional crystals database, as copied in the data set Massive Atomic Diversity"}, "values": {"static_permittivity": null, "electronic_permittivity": 2.41, "ionic_permittivity": null, "refractive_index": 1.55, "principal_refractive_indices": [1.513, 1.572, 1.572], "birefringence": 0.059, "reflectance_below_the_gap": 0.047, "electronic_polarisability_Å3_per_formula_unit": 2.75, "static_permittivity_tensor": null, "electronic_permittivity_tensor": [[2.47, 0, 0], [0, 2.47, 0], [0, 0, 2.29]], "born_charges_e": [{"site": "Ca", "mean": 2.44, "tensor": [[2.59, 0, 0], [0, 2.59, 0], [0, 0, 2.16]]}, {"site": "F1", "mean": -1.21, "tensor": [[-1.26, 0, 0], [0, -1.26, 0], [0, 0, -1.11]]}, {"site": "F2", "mean": -1.23, "tensor": [[-1.33, 0, 0], [0, -1.33, 0], [0, 0, -1.05]]}], "infrared_active_frequencies_cm-1": [-127, 174, 242, 426], "permittivity_that_each_adds": null, "other_optical_frequencies_cm-1": [85, 150, 186, 298, 338, 405], "highest_polar_longitudinal_frequency_cm-1": 542}, "measured": ["Measured on CaF2 (Fm-3m): electronic permittivity 2.05.", "Measured on CaF2 (fluorite, Fm-3m): electronic permittivity 2.045.", "Measured on CaF2 (fluorite, Fm-3m): electronic permittivity 2.047 (80 K).", "Measured on CaF2 (fluorite, Fm-3m): highest zone-centre phonon 320 cm⁻¹ (Raman spectroscopy).", "Measured on CaF2 (fluorite, Fm-3m): refractive index 1.433 (at 589 nm).", "Measured on CaF2 (Fm-3m): refractive index 1.43 (mean index).", "Measured on CaF2 (Fm-3m): refractive index 1.41 (at 4000 nm).", "Measured on CaF2 (Fm-3m): size of the birefringence 0.0025 (evaporated film, from columnar microstructure, optic axis normal to film).", "Measured on CaF2 (fluorite, Fm-3m): zone-centre LO phonon 473 cm⁻¹.", "Measured on CaF2 (fluorite, Fm-3m): zone-centre LO phonon 475 cm⁻¹ (298 K)."], "ground_state": {"method": "r²SCAN", "program": "dft", "energy_above_hull_meV_per_atom": 191, "magnetic_order": "none"}, "notes_on_the_results": {"notes": ["The static permittivity is too unsure to count as a result. A vibration at Γ is imaginary, at 127i cm⁻¹, so in r²SCAN the crystal would distort, unless zero-point motion or heat holds it. The ions' response holds only at a minimum. Moving the atoms along the vibration at 127i cm⁻¹ would lower the space group to P6_3mc. From the electrons and the real vibrations alone, the static permittivity would be 14.2 in the plane of a and b and 2.55 along c, with a mean of 10.3.", "The lowest optical vibration's kinetic energy is 53% F and 47% Ca, and the highest one's 87% F and 13% Ca.", "By site, the lowest vibration's kinetic energy is 47% Ca, 40% F2 and 13% F1.", "The structure's symmetry forbids piezoelectricity.", "The remaining notes are on the crystal's structure and ground state.", "The crystal lies 191 meV per atom above another structure of this formula, a measured one (COD 2300449) in space group Fm-3m."]}, "run_times": {"this_property": ["r²SCAN DFPT Γ-point phonons, permittivity and Born charges with their ground state (6 atoms, 144 k-points, further k-points of its own for the field's response): 19 s on 4 vCPUs (AMD EPYC)."]}}